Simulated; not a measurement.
{"series": "RhCl(CO)2* → RhCl(CO)* + CO* on MnP-type RhSi(011)", "what_changes": "the layer that covers the face", "about": "These values are gathered from the members' own records, and the series may have further members that aren't given here. A pair of members is compared in the methods that have both. The methods disagree on it if two put it in opposite orders, each by more than any stated margin, and it's otherwise too close to tell if one is within that margin. Signs are counted likewise. A percentage is null where the mean size is within the margin. Agreement between methods doesn't show that they're right.", "quantities": [{"quantity": "the top above the free molecule, in eV", "methods_and_checks": ["Plane-wave PAW DFT. rev-vdW-DF2 made the structures and vibrations, from starts that learned potentials proposed, and r²SCAN+rVV10, optB88-vdW and RPBE are single points on those structures. optB88-vdW is close kin to rev-vdW-DF2, so their agreement shows little. RPBE has no dispersion, so it binds large fragments too weakly, to the slab and to each other. A star marks what is adsorbed. Energies are electronic, with no zero-point energy unless they say so. PET-MAD ran with D3 dispersion. A covered cell keeps its whole layer, and no barrier to getting through that is counted. Against 15 barriers of small molecules on Ru, Rh, Ir and NiAl, derived from measurements (three are those of functionals that match molecular beams, one of them RPBE), the mean absolute error was 0.41 eV (46% of the mean size) in rev-vdW-DF2, 0.50 (55%) in r²SCAN+rVV10, 0.35 (39%) in optB88-vdW and 0.16 (18%) in RPBE. On average rev-vdW-DF2 put the 7 from the gas 0.56 eV (77%) too low, the 5 splittings on the surface 0.29 eV (31%) too low and the 3 recombinations 0.28 eV (22%) too high. In rev-vdW-DF2, 29 differences between them of over 0.2 eV (0.87 on average) were 58% off, and 86% had the right sign. So rev-vdW-DF2 missed our pass mark (0.2 eV and 25%, with differences under 50% off and 85% right in sign). RPBE met it. Trends between faces are barely tested. No measured case had a halogen, a precursor or a large ligand, or was on Mo or a silicide. That check is of clean faces. Among spectators only two values were checked, water's binding among O on Ru and CO's barrier to burning among O on Rh (with 0.44 of a layer, against the measured 0.5), and the mean absolute error was 0.18 eV (20% of the mean size) in rev-vdW-DF2, 0.33 (37%) in r²SCAN+rVV10, 0.18 (21%) in optB88-vdW and 0.27 (30%) in RPBE. These are too few for a pass."], "members": [{"member": "none", "rev-vdW-DF2": -3.01, "r²SCAN+rVV10": -3.28, "optB88-vdW": -3.05, "RPBE": -1.87}, {"member": "N(CH3)2*, 6 in the cell, or 3.8 a nm²", "note": "Its own record lists doubts.", "rev-vdW-DF2": -2.36, "r²SCAN+rVV10": -2.7, "optB88-vdW": -2.37, "RPBE": 0.17}, {"member": "CH3*, 12 in the cell, or 7.6 a nm²", "note": "On the lowest proposed path DFT found no saddle, and its start relaxed straight to the products. Its own record lists doubts. ", "rev-vdW-DF2": -1.49, "r²SCAN+rVV10": -1.64, "optB88-vdW": -1.44, "RPBE": 0.94}, {"member": "Cl*, 12 in the cell, or 7.6 a nm²", "note": "Its own record lists doubts. ", "rev-vdW-DF2": -1.46, "r²SCAN+rVV10": -1.68, "optB88-vdW": -1.38, "RPBE": 1.03}, {"member": "I*, 12 in the cell, or 7.6 a nm²", "note": "Its own record lists doubts. ", "rev-vdW-DF2": -0.23, "r²SCAN+rVV10": 0.02, "optB88-vdW": -0.07, "RPBE": 2.13}, {"member": "H*, 20 in the cell, or 12.6 a nm²", "note": "Its own record lists doubts. ", "rev-vdW-DF2": -1.05, "r²SCAN+rVV10": -1.09, "optB88-vdW": -0.91, "RPBE": 0.34}, {"member": "Si*, 20 in the cell, or 12.6 a nm²", "note": "On the lowest proposed path DFT couldn't converge this step's saddle, so the barrier is only an estimate, which may be too high or too low. Its own record lists doubts.", "rev-vdW-DF2": -1.98, "r²SCAN+rVV10": -2.25, "optB88-vdW": -2.06, "RPBE": -0.82}, {"member": "Rh*, 32 in the cell, or 20.2 a nm²", "note": "Its own record lists doubts.", "rev-vdW-DF2": -4.67, "r²SCAN+rVV10": -5.19, "optB88-vdW": -4.71, "RPBE": -3.04}], "agreement": {"margin": 0.05, "all methods but RPBE": {"on_each_member's_sign": {"agree": 7, "disagree": 0, "too_close_to_tell": 1}, "on_each_pair's_order": {"agree": 27, "disagree": 0, "too_close_to_tell": 1}}, "all methods": {"on_each_member's_sign": {"agree": 3, "disagree": 5}, "on_each_pair's_order": {"agree": 24, "disagree": 3, "too_close_to_tell": 1}}, "r²SCAN+rVV10 against rev-vdW-DF2": {"on_each_member's_sign": {"agree": 7, "disagree": 0, "too_close_to_tell": 1}, "on_each_pair's_order": {"agree": 27, "disagree": 0, "too_close_to_tell": 1}, "mean_difference": -0.195, "mean_absolute_difference_as_percent_of_the_mean_size": 12.7, "mean_absolute_difference_in_changes_between_members_as_percent_of_their_mean_size": 16.6}, "optB88-vdW against rev-vdW-DF2": {"on_each_member's_sign": {"agree": 8, "disagree": 0}, "on_each_pair's_order": {"agree": 27, "disagree": 0, "too_close_to_tell": 1}, "mean_difference": 0.0325, "mean_absolute_difference_as_percent_of_the_mean_size": 3.7, "mean_absolute_difference_in_changes_between_members_as_percent_of_their_mean_size": 6.8}, "RPBE against rev-vdW-DF2": {"on_each_member's_sign": {"agree": 3, "disagree": 5}, "on_each_pair's_order": {"agree": 24, "disagree": 3, "too_close_to_tell": 1}, "mean_difference": 1.89, "mean_absolute_difference_as_percent_of_the_mean_size": 93.1, "mean_absolute_difference_in_changes_between_members_as_percent_of_their_mean_size": 45.9}}}]}